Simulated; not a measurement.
{"formula": "CsTb5S8", "space_group": "C2/m", "property": "effective masses", "method": {"name": "r²SCAN+rVV10 without spin–orbit coupling or phonons, as the bare bands' conductivity masses, averaged over each edge's carriers at 300 K", "program": "Our DFT code and BoltzTraP2 26.3.1", "known_error": "We have no test with 4f electrons in the core, and in our tests against HSE06 with spin–orbit coupling, r²SCAN's mean masses were 8% off for the electrons of 12 semiconductors and 13% off for the holes of nine, which were mostly too light."}, "notes": ["A carrier's mass is the harmonic mean over directions.", "The distance to the next band is the least at one k-point, among the states within 0.1 eV of the edge.", "Real 4f levels, which are left out, can lie within the gap, and then take the place of a band edge.", "Coordinates of k are in the reciprocal axes of the conventional cell.", "The remaining notes are on the crystal's structure and ground state.", "Tb is calculated as trivalent, with its 4f electrons held in the core, so their moment and levels are left out. Its PAW file is pslibrary's, regenerated with an added f projector that was set by agreement with VASP.", "The gap in r²SCAN+rVV10 is usually too narrow, but the 4f levels that are left out, above all Pr's and Tb's, can really lie inside a wide gap, and make the real one narrower still."], "values": {"electron_mass_mₑ": 0.66, "electron_masses_by_direction_mₑ": {"along b": 0.29, "at 26° from the normal to the ab plane": 1.5, "at 4° from [10−1]": 2.4}, "electron_density_of_states_mass_mₑ": 0.93, "effective_density_of_conduction_states_at_300_K_per_cm3": 2.2e+19, "conduction_bottom_at": "zone-boundary point k = (1, 0, 0)", "distance_to_the_next_conduction_band_eV": 0.39, "hole_mass_mₑ": 1.5, "hole_masses_by_direction_mₑ": {"along b": 1.1, "at 9° from the normal to the bc plane": 1.5, "at 9° from c": 2.7}, "hole_density_of_states_mass_mₑ": 2.3, "effective_density_of_valence_states_at_300_K_per_cm3": 8.6e+19, "valence_top_at": "Γ", "distance_to_the_next_valence_band_eV": 0.0}, "structure": {"cell": {"a": 20.396, "b": 3.997, "c": 9.594, "beta": 103.48}, "sites": [["Cs", "2a", 0, 0, 0], ["Tb", "2d", 0, 0.5, 0.5], ["Tb", "4i", 0.1564, 0, 0.4452], ["Tb", "4i", 0.2008, 0, 0.8408], ["S", "4i", 0.0781, 0, 0.6453], ["S", "4i", 0.2736, 0, 0.3563], ["S", "4i", 0.3292, 0, 0.0008], ["S", "4i", 0.418, 0, 0.6907]], "relaxed_in": "r²SCAN+rVV10", "starting_structure": "a calculated one from the Alexandria database"}, "ground_state": {"method": "r²SCAN+rVV10", "program": "our DFT code", "energy_above_hull_meV_per_atom": 30, "magnetic_order_without_4f_moments": "none"}, "run_times": {"this_property": ["Our DFT code, r²SCAN+rVV10 single point with band energies, 6 runs (14 atoms, 24 k-points): from 10 s (bands at 255 k-points) to 26 s (bands at 279 k-points) on 16 vCPUs (Intel Xeon), summing to 1.8 min.", "BoltzTraP2, band interpolation and Boltzmann transport (14 atoms, 7 bands, 808 irreducible k-points): 27 s on 4 vCPUs (Intel Xeon).", "Together these used 30 vCPU-minutes."]}}